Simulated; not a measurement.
{"series": "A free film of a compound in the phase monoclinic (P2₁/c) with (111) faces, 5 layers of cations thick, at its crystal's own lattice, with 1 × (HCl taken up) on each face of the cell", "what_changes": "the compound", "about": "These values are gathered from the members' own records, and the series may have further members that aren't given here. A pair of members is compared in the methods that have both. The methods disagree on it if two put it in opposite orders, each by more than any stated margin, and it's otherwise too close to tell if one is within that margin. Signs are counted likewise. A percentage is null where the mean size is within the margin. Agreement between methods doesn't show that they're right.", "quantities": [{"quantity": "the mean surface energy of its two faces, against free HCl at 0 K, in J/m²", "methods_and_checks": ["Single points, in VASP unless another code is named, on r²SCAN+rVV10 structures that the learned potential PET-MAD searched, at 0 K with static nuclei. One-shot HSE06 is HSE06's energy and levels on r²SCAN+rVV10's orbitals, without self-consistency. It hasn't been checked against measurements. A search with twice the effort, from another seed, found a lower form, by over 0.02 J/m², in 3 of 34 films with an ending or moved ions that keep their phase. The largest gain was 0.09 J/m², or 8% of their mean surface energy. The records give the forms so found, but a film with no such start may have missed as much."], "members": [{"member": "HfO2", "r²SCAN+rVV10": 1.033, "r²SCAN": 0.847, "PBEsol": 0.787, "LDA": 0.912, "one-shot HSE06": 0.756}, {"member": "ZrO2", "r²SCAN+rVV10": 0.91, "r²SCAN": 0.74, "PBEsol": 0.707, "LDA": 0.829, "one-shot HSE06": 0.68}, {"member": "Hf0.5Zr0.5O2", "r²SCAN+rVV10": 0.969, "r²SCAN": 0.792, "PBEsol": 0.746, "LDA": 0.87, "one-shot HSE06": 0.717}], "agreement": {"margin": 0.02, "all methods": {"on_each_member's_sign": {"agree": 3, "disagree": 0}, "on_each_pair's_order": {"agree": 3, "disagree": 0}}, "r²SCAN against r²SCAN+rVV10": {"on_each_member's_sign": {"agree": 3, "disagree": 0}, "on_each_pair's_order": {"agree": 3, "disagree": 0}, "mean_difference": -0.178, "mean_absolute_difference_as_percent_of_the_mean_size": 18.3, "mean_absolute_difference_in_changes_between_members_as_percent_of_their_mean_size": 13.0}, "PBEsol against r²SCAN+rVV10": {"on_each_member's_sign": {"agree": 3, "disagree": 0}, "on_each_pair's_order": {"agree": 3, "disagree": 0}, "mean_difference": -0.224, "mean_absolute_difference_as_percent_of_the_mean_size": 23.1, "mean_absolute_difference_in_changes_between_members_as_percent_of_their_mean_size": 35.0}, "LDA against r²SCAN+rVV10": {"on_each_member's_sign": {"agree": 3, "disagree": 0}, "on_each_pair's_order": {"agree": 3, "disagree": 0}, "mean_difference": -0.1, "mean_absolute_difference_as_percent_of_the_mean_size": 10.3, "mean_absolute_difference_in_changes_between_members_as_percent_of_their_mean_size": 32.5}, "one-shot HSE06 against r²SCAN+rVV10": {"on_each_member's_sign": {"agree": 3, "disagree": 0}, "on_each_pair's_order": {"agree": 3, "disagree": 0}, "mean_difference": -0.253, "mean_absolute_difference_as_percent_of_the_mean_size": 26.1, "mean_absolute_difference_in_changes_between_members_as_percent_of_their_mean_size": 38.2}}}, {"quantity": "the film's energy over the compound's usual crystal, against free HCl at 0 K, in meV per cation", "methods_and_checks": ["Single points, in VASP unless another code is named, on r²SCAN+rVV10 structures that the learned potential PET-MAD searched, at 0 K with static nuclei. One-shot HSE06 is HSE06's energy and levels on r²SCAN+rVV10's orbitals, without self-consistency. It hasn't been checked against measurements. A search with twice the effort, from another seed, found a lower form, by over 0.02 J/m², in 3 of 34 films with an ending or moved ions that keep their phase. The largest gain was 0.09 J/m², or 8% of their mean surface energy. The records give the forms so found, but a film with no such start may have missed as much."], "members": [{"member": "HfO2", "r²SCAN+rVV10": 313.3, "r²SCAN": 256.9, "PBEsol": 238.6, "LDA": 276.7, "one-shot HSE06": 229.4}, {"member": "ZrO2", "r²SCAN+rVV10": 280.7, "r²SCAN": 228.3, "PBEsol": 218.2, "LDA": 255.7, "one-shot HSE06": 209.7}, {"member": "Hf0.5Zr0.5O2", "r²SCAN+rVV10": 296.4, "r²SCAN": 242.0, "PBEsol": 228.1, "LDA": 266.0, "one-shot HSE06": 219.1}], "agreement": {"margin": 3.0, "all methods": {"on_each_member's_sign": {"agree": 3, "disagree": 0}, "on_each_pair's_order": {"agree": 3, "disagree": 0}}, "r²SCAN against r²SCAN+rVV10": {"on_each_member's_sign": {"agree": 3, "disagree": 0}, "on_each_pair's_order": {"agree": 3, "disagree": 0}, "mean_difference": -54.4, "mean_absolute_difference_as_percent_of_the_mean_size": 18.3, "mean_absolute_difference_in_changes_between_members_as_percent_of_their_mean_size": 12.3}, "PBEsol against r²SCAN+rVV10": {"on_each_member's_sign": {"agree": 3, "disagree": 0}, "on_each_pair's_order": {"agree": 3, "disagree": 0}, "mean_difference": -68.5, "mean_absolute_difference_as_percent_of_the_mean_size": 23.1, "mean_absolute_difference_in_changes_between_members_as_percent_of_their_mean_size": 37.4}, "LDA against r²SCAN+rVV10": {"on_each_member's_sign": {"agree": 3, "disagree": 0}, "on_each_pair's_order": {"agree": 3, "disagree": 0}, "mean_difference": -30.7, "mean_absolute_difference_as_percent_of_the_mean_size": 10.3, "mean_absolute_difference_in_changes_between_members_as_percent_of_their_mean_size": 35.6}, "one-shot HSE06 against r²SCAN+rVV10": {"on_each_member's_sign": {"agree": 3, "disagree": 0}, "on_each_pair's_order": {"agree": 3, "disagree": 0}, "mean_difference": -77.4, "mean_absolute_difference_as_percent_of_the_mean_size": 26.1, "mean_absolute_difference_in_changes_between_members_as_percent_of_their_mean_size": 39.6}}}, {"quantity": "the film's gap, in eV", "methods_and_checks": ["Single points, in VASP unless another code is named, on r²SCAN+rVV10 structures that the learned potential PET-MAD searched, at 0 K with static nuclei. One-shot HSE06 is HSE06's energy and levels on r²SCAN+rVV10's orbitals, without self-consistency. The crystals' ionisation energies in HSE06, one-shot or self-consistent, against 9 from photoemission on oxides and GaN: 7% off on average (our mark is 10%), and 3 are too large in size; the changes between them are 71% off (mark 50%), and 24 of 27 go the right way. This missed our marks. A search with twice the effort, from another seed, found a lower form, by over 0.02 J/m², in 3 of 34 films with an ending or moved ions that keep their phase. The largest gain was 0.09 J/m², or 8% of their mean surface energy. The records give the forms so found, but a film with no such start may have missed as much. With hydrogen on the faces, the levels depend on which of several nearly tied arrangements is lowest. In 33 of our first 94 watered films with several forms, those within 0.1 eV of each other differed by over 0.5 eV in the vacuum's step, and by up to 1.9 eV, or 30% of an ionisation energy. One-shot gaps are wider than self-consistent ones by 10% in TiO2, 32% in CeO2, and within 5% of them in our other compounds that had both."], "members": [{"member": "HfO2", "r²SCAN+rVV10": 4.41, "one-shot HSE06": 5.57}, {"member": "ZrO2", "r²SCAN+rVV10": 4.04, "one-shot HSE06": 5.18}, {"member": "Hf0.5Zr0.5O2", "r²SCAN+rVV10": 4.1, "one-shot HSE06": 5.25}], "agreement": {"margin": 0.05, "one-shot HSE06 against r²SCAN+rVV10": {"on_each_member's_sign": {"agree": 3, "disagree": 0}, "on_each_pair's_order": {"agree": 3, "disagree": 0}, "mean_difference": 1.15, "mean_absolute_difference_as_percent_of_the_mean_size": 27.5, "mean_absolute_difference_in_changes_between_members_as_percent_of_their_mean_size": 5.4}}}, {"quantity": "the crystal's ionisation energy through the film's faces, as their mean, in eV", "methods_and_checks": ["Single points, in VASP unless another code is named, on r²SCAN+rVV10 structures that the learned potential PET-MAD searched, at 0 K with static nuclei. One-shot HSE06 is HSE06's energy and levels on r²SCAN+rVV10's orbitals, without self-consistency. The crystals' ionisation energies in HSE06, one-shot or self-consistent, against 9 from photoemission on oxides and GaN: 7% off on average (our mark is 10%), and 3 are too large in size; the changes between them are 71% off (mark 50%), and 24 of 27 go the right way. This missed our marks. A search with twice the effort, from another seed, found a lower form, by over 0.02 J/m², in 3 of 34 films with an ending or moved ions that keep their phase. The largest gain was 0.09 J/m², or 8% of their mean surface energy. The records give the forms so found, but a film with no such start may have missed as much. With hydrogen on the faces, the levels depend on which of several nearly tied arrangements is lowest. In 33 of our first 94 watered films with several forms, those within 0.1 eV of each other differed by over 0.5 eV in the vacuum's step, and by up to 1.9 eV, or 30% of an ionisation energy. One-shot gaps are wider than self-consistent ones by 10% in TiO2, 32% in CeO2, and within 5% of them in our other compounds that had both."], "members": [{"member": "HfO2", "r²SCAN+rVV10": 8.13, "one-shot HSE06": 8.86}, {"member": "ZrO2", "r²SCAN+rVV10": 8.07, "one-shot HSE06": 8.8}, {"member": "Hf0.5Zr0.5O2", "r²SCAN+rVV10": 8.1, "one-shot HSE06": 8.83}], "agreement": {"margin": 0.05, "one-shot HSE06 against r²SCAN+rVV10": {"on_each_member's_sign": {"agree": 3, "disagree": 0}, "on_each_pair's_order": {"agree": 1, "disagree": 0, "too_close_to_tell": 2}, "mean_difference": 0.73, "mean_absolute_difference_as_percent_of_the_mean_size": 9.0, "mean_absolute_difference_in_changes_between_members_as_percent_of_their_mean_size": null}}}, {"quantity": "the energy of the change from the bare film, against free HCl at 0 K, in eV for each (HCl taken up)", "methods_and_checks": ["Single points, in VASP unless another code is named, on r²SCAN+rVV10 structures that the learned potential PET-MAD searched, at 0 K with static nuclei. One-shot HSE06 is HSE06's energy and levels on r²SCAN+rVV10's orbitals, without self-consistency. It hasn't been checked against measurements. A search with twice the effort, from another seed, found a lower form, by over 0.02 J/m², in 3 of 34 films with an ending or moved ions that keep their phase. The largest gain was 0.09 J/m², or 8% of their mean surface energy. The records give the forms so found, but a film with no such start may have missed as much."], "members": [{"member": "HfO2", "r²SCAN+rVV10": -2.114, "r²SCAN": -1.941, "PBEsol": -1.864, "LDA": -2.219, "one-shot HSE06": -1.804}, {"member": "ZrO2", "r²SCAN+rVV10": -2.017, "r²SCAN": -1.851, "PBEsol": -1.774, "LDA": -2.128, "one-shot HSE06": -1.735}, {"member": "Hf0.5Zr0.5O2", "r²SCAN+rVV10": -2.061, "r²SCAN": -1.892, "PBEsol": -1.815, "LDA": -2.166, "one-shot HSE06": -1.765}], "agreement": {"margin": 0.03, "all methods": {"on_each_member's_sign": {"agree": 3, "disagree": 0}, "on_each_pair's_order": {"agree": 2, "disagree": 0, "too_close_to_tell": 1}}, "r²SCAN against r²SCAN+rVV10": {"on_each_member's_sign": {"agree": 3, "disagree": 0}, "on_each_pair's_order": {"agree": 3, "disagree": 0}, "mean_difference": 0.169, "mean_absolute_difference_as_percent_of_the_mean_size": 8.2, "mean_absolute_difference_in_changes_between_members_as_percent_of_their_mean_size": 7.2}, "PBEsol against r²SCAN+rVV10": {"on_each_member's_sign": {"agree": 3, "disagree": 0}, "on_each_pair's_order": {"agree": 3, "disagree": 0}, "mean_difference": 0.246, "mean_absolute_difference_as_percent_of_the_mean_size": 11.9, "mean_absolute_difference_in_changes_between_members_as_percent_of_their_mean_size": 7.2}, "LDA against r²SCAN+rVV10": {"on_each_member's_sign": {"agree": 3, "disagree": 0}, "on_each_pair's_order": {"agree": 3, "disagree": 0}, "mean_difference": -0.107, "mean_absolute_difference_as_percent_of_the_mean_size": 5.2, "mean_absolute_difference_in_changes_between_members_as_percent_of_their_mean_size": 6.2}, "one-shot HSE06 against r²SCAN+rVV10": {"on_each_member's_sign": {"agree": 3, "disagree": 0}, "on_each_pair's_order": {"agree": 2, "disagree": 0, "too_close_to_tell": 1}, "mean_difference": 0.296, "mean_absolute_difference_as_percent_of_the_mean_size": 14.3, "mean_absolute_difference_in_changes_between_members_as_percent_of_their_mean_size": 28.9}}}, {"quantity": "the mean surface stress, in N/m", "methods_and_checks": ["Single points, in VASP unless another code is named, on r²SCAN+rVV10 structures that the learned potential PET-MAD searched, at 0 K with static nuclei. One-shot HSE06 is HSE06's energy and levels on r²SCAN+rVV10's orbitals, without self-consistency. It hasn't been checked against measurements. A search with twice the effort, from another seed, found a lower form, by over 0.02 J/m², in 3 of 34 films with an ending or moved ions that keep their phase. The largest gain was 0.09 J/m², or 8% of their mean surface energy. The records give the forms so found, but a film with no such start may have missed as much."], "members": [{"member": "HfO2", "r²SCAN+rVV10": 2.63}, {"member": "ZrO2", "r²SCAN+rVV10": 2.36}, {"member": "Hf0.5Zr0.5O2", "r²SCAN+rVV10": 2.48}]}]}